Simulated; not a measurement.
{"title": "On MgCl₂(10-14), one Mg atom takes 1 C₂H₅ in exchange for the surface's halide", "sort": "ligand exchange", "process": "A model of a step in thermal atomic layer etching. Materials and reagents are varied systematically, so this pair needn't be a known or workable etch.", "surface": "MgCl₂(10-14). The reacting atom is one of the top Mg atoms, chosen for its low coordination. It starts with 5 Cl as neighbours, of which no Cl is terminal.", "notation": "Each energy is that of its equation's right side less the left, so it's negative where energy is released. What isn't in square brackets is a gas.", "series": [{"series": "On chlorides, heavier halides and chlorinated surfaces, a metal atom takes 1 C₂H₅ in exchange for the surface's halide", "what_changes": "the surface", "here": "MgCl₂(10-14)"}, {"series": "On the (10-14) face of a dichloride of the CdCl₂ type, a metal atom takes 1 C₂H₅ in exchange for the surface's halide", "what_changes": "the compound", "here": "MgCl₂"}, {"series": "On MgCl₂(10-14), one Mg atom takes 1 of an anionic ligand in exchange for the surface's halide", "what_changes": "the ligand", "here": "C₂H₅"}, {"series": "On MgCl₂(10-14), one Mg atom takes one C₂H₅ after another", "what_changes": "their number", "here": 1}], "method": {"slab": "The slab was cut from the crystal, at r²SCAN+rVV10's lattice, as a stoichiometric and nonpolar one whose ending the learned potential PET-MAD chose. Both its sides were relaxed in r²SCAN+rVV10 before its lowest atoms were held. For this record DFT relaxed all but the 18 held atoms of the slab's 72 (Mg₂₄Cl₄₈), in a periodic cell of 13.03 by 13.03 Å at 113° (1.56 nm²) that is 27.5 Å high.", "dft": "Plane-wave PAW DFT in our DFT code, with a cutoff of 570 eV (around which the plane waves fade out), the Γ point alone, Gaussian smearing of 0.02 eV and a dipole correction. Each gas is one molecule in a box, at the same cutoff. Structures were converged on r²SCAN+rVV10's own forces, to 0.03 eV/Å unless a doubt says otherwise, by our optimiser, in which a learned potential only chooses the next point. Each energy is then a single point with a search for lower electronic states, magnetic ones included. The values in HSE06-D3(BJ), rev-vdW-DF2, RPBE and ωB97M-V are such single points on r²SCAN+rVV10's structures, and not those methods' own minima or saddles. RPBE has no dispersion term, so can put a state that dispersion binds, as it does a large adsorbed molecule, far too high.", "search": "Each changed surface was searched with the potential PET-MAD-S 1.6, learned from r²SCAN without spin, with D3(BJ) added, in 144 to 480 relaxations from random starts, short hot dynamics, ligands placed anew and hops of anions. Only forms in which every ligand is whole and bonded to the reacting atom, and no other metal atom has moved by over 1.6 Å, were counted. Those counts include a deeper search, from new starts and with more moves of anions, for the surface without its Mg atom and 2 Cl. The vacancy was also searched without the limit on moves, which gained 0.1 eV at most. Molecules' shapes and spins were searched with the learned potential OrbMol-v2. DFT relaxed the lowest one or few of each, and its own lowest is given. A lower form may exist.", "crystal": "The bulk crystal is MgCl₂ in the space group R-3m, relaxed in r²SCAN+rVV10, with a 7×7×7 mesh of k-points."}, "known_errors": ["This sort missed our check against the temperatures at which chlorosilanes and TiCl₄ begin to etch fluoride powders, which tests only an order. Over 17 cases, the energy of an atom's whole removal from one flat face in r²SCAN+rVV10 put 28 of 38 like pairs (74%) in the measured order, where the mark was 75% and chance gives 50%. Those cases rest on seven slabs, and no other ligand or sort of surface was tested.", "A search with twice the effort and another seed led DFT to a form of one of the changed surfaces over 0.1 eV lower in 11 of 46 repeated cases (by up to 1.33 eV). Those repeats were made without any deeper search. On halides, slabs with 1.5 to 2.1 times the atoms changed 12 cases' energies by 0.076 eV on average (2.1% of their mean size), and by at most 0.22. VASP, on the same structures and where it found the same total moments, changed 26 cases' energies by 0.035 eV on average (1.3% of their mean size), and by at most 0.18. A finer k-mesh changed 24 cases' energies by 0.007 eV on average (0.2% of their mean size), and by at most 0.08.", "With two or more ligands on the atom, one search alone can miss a far lower form. ", "Molecules and crystals passed our check of the changes between like cases, against measured or tabulated enthalpies, which include the vibrations that these energies lack. r²SCAN+rVV10's mean errors, with their shares of the enthalpies' mean size, were 0.17 eV (5%) for 19 sublimations of halides, 0.10 eV (9%) for 13 gaseous dimers and adducts, 0.31 eV (33%) for 9 gas reactions that each exchange two to four F for Cl (half of it from InF₃ alone) and 0.33 eV (35%) for 4 reactions that form gaseous acetylacetonates. In the first two groups its values mostly lie above the enthalpies. On r²SCAN+rVV10's structures the four shares were 4, 8, 50 and 52% in HSE06-D3(BJ); 11, 10, 39 and 46% in rev-vdW-DF2; 43, 42, 41 and 53% in RPBE; 4, 5, 35 and 24% in ωB97M-V.", "Energies are electronic ones, extrapolated to no smearing, with no zero-point, thermal or entropy terms and no spin–orbit coupling. They hold for this slab and coverage, and the slab's size wasn't varied for this case.", "These are differences between minima. No barrier was calculated, nor any decomposition of the ligands, and each gas is the one written molecule, though some would condense or form larger ones."], "values": [{"quantity": "energy to take up the last ligand from its acid", "definition": "[the starting surface] + C₂H₆ → [the surface with 1 C₂H₅ on its Mg atom and 1 Cl fewer] + HCl", "eV": {"r²SCAN+rVV10": 2.93, "HSE06-D3(BJ)": 2.87, "rev-vdW-DF2": 2.78, "RPBE": 2.91, "ωB97M-V": 2.86}, "agreement": "The 4 methods with dispersion agree on the sign, and span 0.15 eV, or 5% of r²SCAN+rVV10's value. RPBE, without dispersion, has the same sign as r²SCAN+rVV10."}, {"quantity": "energy for the atom to leave with its ligands", "definition": "[the surface with 1 C₂H₅ on its Mg atom and 1 Cl fewer] → [the surface without its Mg atom and 2 Cl] + MgCl(C₂H₅)", "eV": {"r²SCAN+rVV10": 2.88, "HSE06-D3(BJ)": 2.93, "rev-vdW-DF2": 2.52, "RPBE": 1.33, "ωB97M-V": 2.86}, "agreement": "The 4 methods with dispersion agree on the sign, and span 0.41 eV, or 14% of r²SCAN+rVV10's value. RPBE, without dispersion, has the same sign as r²SCAN+rVV10."}, {"quantity": "energy for the atom to leave as its plain halide", "definition": "[the starting surface] → [the surface without its Mg atom and 2 Cl] + MgCl₂", "eV": {"r²SCAN+rVV10": 3.39, "HSE06-D3(BJ)": 3.48, "rev-vdW-DF2": 3.07, "RPBE": 1.98, "ωB97M-V": 3.39}, "agreement": "The 4 methods with dispersion agree on the sign, and span 0.41 eV, or 12% of r²SCAN+rVV10's value. RPBE, without dispersion, has the same sign as r²SCAN+rVV10."}, {"quantity": "energy of the whole removal from this site", "definition": "[the starting surface] + C₂H₆ → [the surface without its Mg atom and 2 Cl] + MgCl(C₂H₅) + HCl", "eV": {"r²SCAN+rVV10": 5.81, "HSE06-D3(BJ)": 5.81, "rev-vdW-DF2": 5.3, "RPBE": 4.23, "ωB97M-V": 5.73}, "agreement": "The 4 methods with dispersion agree on the sign, and span 0.51 eV, or 9% of r²SCAN+rVV10's value. RPBE, without dispersion, has the same sign as r²SCAN+rVV10."}, {"quantity": "energy of the whole removal from the bulk crystal", "definition": "[one Mg atom's share of the bulk crystal] + C₂H₆ → MgCl(C₂H₅) + HCl", "eV": {"r²SCAN+rVV10": 5.13, "HSE06-D3(BJ)": 5.11, "rev-vdW-DF2": 4.65, "RPBE": 3.78, "ωB97M-V": 5.04}, "agreement": "The 4 methods with dispersion agree on the sign, and span 0.48 eV, or 9% of r²SCAN+rVV10's value. RPBE, without dispersion, has the same sign as r²SCAN+rVV10."}], "states": {"about": "All of these are r²SCAN+rVV10's, unless a key names another method. An atom's number is its place in the cell, and a bonded neighbour is any atom within about 1.3 times the sum of the covalent radii. A slab's gap and edges are those of the whole thin slab at its k-points, surface states and underside included, so they aren't the material's own. Where a molecule has no bound empty level, its LUMO is a state of its box. The dipole is the whole cell's, and is positive where its positive end is on top. Numbers differ from state to state. Positions are those of the reacting atom, its ligands and their bonded neighbours, or of the atoms around a vacancy, with the vacuum along +z.", "each": [{"state": "the starting surface", "formula": "Mg₂₄Cl₄₈", "bonded_neighbours_Å": {"Mg24": "Cl66 2.39, Cl61 2.39, Cl48 2.44, Cl58 2.56, Cl59 2.56"}, "bonds_that_tie_it_to_the_surface_Å": {"Mg24": [2.39, 2.39, 2.44, 2.56, 2.56]}, "bader_charges_e": {"Mg24": 1.74}, "gap_eV": {"r²SCAN+rVV10": 6.11, "HSE06-D3(BJ)": 6.69}, "band_edges_from_the_vacuum_eV": {"r²SCAN+rVV10": {"highest_filled": -7.84, "lowest_empty": -1.73}, "HSE06-D3(BJ)": {"highest_filled": -8.43, "lowest_empty": -1.74}}, "dipole_e_Å": 0.01, "positions_Å": "Mg24 9.83 1.74 13.87; Cl48 9.98 1.96 11.45; Cl58 9.31 4.24 13.98; Cl59 12.34 2.24 13.98; Cl61 10.53 -0.49 14.39; Cl66 7.51 1.51 14.39"}, {"state": "the surface with 1 C₂H₅ on its Mg atom and 1 Cl fewer", "formula": "Mg₂₄C₂H₅Cl₄₇", "other_starts_relaxed_by_dft_lie_higher_by_eV": [0.08, 0.08, 0.14], "bonded_neighbours_Å": {"Mg24": "C72 2.24, Cl61 2.42, Cl48 2.44, Cl58 2.52, Cl59 2.74"}, "bonds_that_tie_it_to_the_surface_Å": {"Mg24": [2.42, 2.44, 2.52, 2.74]}, "ligands'_bonds_to_metal_atoms_Å": ["C₂H₅: C72–Mg23 2.24, C72–Mg24 2.24"], "rise_from_its_starting_place_Å": -0.02, "bader_charges_e": {"Mg24": 1.73, "C72": -0.73, "sum over the ligands": -0.82}, "gap_eV": {"r²SCAN+rVV10": 4.57, "HSE06-D3(BJ)": 5.16}, "band_edges_from_the_vacuum_eV": {"r²SCAN+rVV10": {"highest_filled": -6.22, "lowest_empty": -1.65}, "HSE06-D3(BJ)": {"highest_filled": -6.82, "lowest_empty": -1.65}}, "dipole_e_Å": 0.08, "positions_Å": "Mg23 6.95 3.57 13.85; Mg24 9.61 1.80 13.85; Cl48 9.96 1.99 11.44; Cl58 9.36 4.30 14.00; Cl59 12.32 2.27 13.97; Cl61 10.46 -0.38 14.44; C72 7.45 1.43 14.30; C73 7.30 1.19 15.82; H74 7.83 0.50 13.85; H75 6.44 1.40 13.85; H76 8.27 1.09 16.32; H77 6.73 0.28 16.05; H78 6.78 2.02 16.31"}, {"state": "C₂H₆", "formula": "C₂H₆", "bonded_neighbours_Å": {"H1": "C2 1.09"}, "bader_charges_e": {"H1": -0.02, "C2": 0.06}}, {"state": "HCl", "formula": "HCl", "bonded_neighbours_Å": {"H1": "Cl2 1.28"}, "bader_charges_e": {"H1": 0.29, "Cl2": -0.29}}, {"state": "the surface without its Mg atom and 2 Cl", "formula": "Mg₂₃Cl₄₆", "bonded_neighbours_Å": {"Cl46": "Mg20 2.39, Mg17 2.39", "Cl63": "Mg23 2.30, Mg17 2.50", "Cl57": "Mg15 2.29, Mg20 2.50", "Mg17": "Cl46 2.39, Cl63 2.50, Cl49 2.51, Cl56 2.58, Cl44 2.59, Cl32 2.61", "Mg23": "Cl63 2.30, Cl62 2.34, Cl56 2.39, Cl54 2.40", "Mg15": "Cl57 2.29, Cl59 2.34, Cl47 2.39, Cl58 2.40", "Cl56": "Mg23 2.39, Mg14 2.50, Mg17 2.58", "Mg14": "Cl44 2.46, Cl31 2.47, Cl40 2.47, Cl56 2.50, Cl41 2.53, Cl54 2.54"}, "gap_eV": {"r²SCAN+rVV10": 5.61, "HSE06-D3(BJ)": 6.21}, "dipole_e_Å": 0.23, "positions_Å": "Mg14 6.40 6.47 11.41; Mg15 13.34 -0.01 13.90; Mg17 9.42 4.27 11.63; Mg23 6.79 4.21 13.86; Cl46 9.98 1.95 11.47; Cl56 6.86 4.01 11.48; Cl57 12.39 2.07 14.11; Cl63 9.07 4.16 14.10"}, {"state": "MgCl(C₂H₅)", "formula": "MgC₂H₅Cl", "bonded_neighbours_Å": {"Mg1": "C3 2.08, Cl2 2.19"}, "bader_charges_e": {"Mg1": 1.6, "Cl2": -0.87, "C3": -0.63}, "homo_lumo_gap_eV": {"r²SCAN+rVV10": 4.63, "HSE06-D3(BJ)": 5.13}, "positions_Å": "Mg1 8.32 9.09 7.49; Cl2 6.46 9.61 6.44; C3 10.08 8.58 8.47; C4 10.61 7.16 8.21; H5 9.92 8.72 9.55; H6 10.85 9.31 8.20; H7 9.90 6.39 8.52; H8 11.54 6.96 8.76; H9 10.83 6.99 7.16"}, {"state": "MgCl₂", "formula": "MgCl₂", "bonded_neighbours_Å": {"Mg1": "Cl3 2.17, Cl2 2.17"}, "bader_charges_e": {"Mg1": 1.7, "Cl3": -0.85}}]}, "run_times": ["r²SCAN+rVV10 relaxation in our DFT code, with the learned potential PET-MAD choosing the steps, 7 runs (69 to 78 atoms): 32 to 154 s each on 16 vCPUs (AMD EPYC, Intel Xeon).", "r²SCAN+rVV10 single point in our DFT code, with a search for lower electronic states, 7 runs (69 to 78 atoms): 41 to 108 s each on 16 vCPUs (AMD EPYC, AMD EPYC 9R45, Intel Xeon, Intel Xeon 6975P-C).", "search for low forms with the learned potential PET-MAD and D3(BJ), 5 runs (69 to 78 atoms): 631 to 1,214 s each on 16 vCPUs (AMD EPYC, Intel Xeon).", "search for low forms with the learned potential PET-MAD and D3(BJ) (72 atoms): 711 s on 32 vCPUs (AMD EPYC).", "rev-vdW-DF2 single point in our DFT code, with a search for lower electronic states, 4 runs (69 to 78 atoms): 30 to 86 s each on 16 vCPUs (AMD EPYC).", "RPBE single point in our DFT code, with a search for lower electronic states, 4 runs (69 to 78 atoms): 20 to 55 s each on 16 vCPUs (AMD EPYC).", "HSE06-D3(BJ) single point in our DFT code, with a search for lower electronic states, 3 runs (69 to 72 atoms): 12 to 16 s each on one H200.", "ωB97M-V single point in our DFT code, with a search for lower electronic states, 3 runs (69 to 72 atoms): 26 to 29 s each on one H200.", "HSE06-D3(BJ) single point in our DFT code, with a search for lower electronic states (78 atoms): 754 s on 16 vCPUs (Intel Xeon).", "ωB97M-V single point in our DFT code, with a search for lower electronic states (78 atoms): 1,330 s on 16 vCPUs (Intel Xeon).", "search for a molecule's low forms with the learned potential OrbMol-v2, 4 runs (2 to 9 atoms): 8 to 16 s each on 8 vCPUs (AMD EPYC, Intel Xeon).", "r²SCAN+rVV10 relaxation of a molecule in our DFT code, with the learned potential OrbMol-v2 choosing the steps, 4 runs (2 to 9 atoms): 13 to 104 s each on 16 vCPUs (AMD EPYC, Intel Xeon).", "r²SCAN+rVV10 single point of a molecule in our DFT code, with a search for lower electronic states, 4 runs (2 to 9 atoms): 36 to 71 s each on 8 vCPUs (AMD EPYC).", "rev-vdW-DF2 single point of a molecule in our DFT code, with a search for lower electronic states, 4 runs (2 to 9 atoms): 21 to 50 s each on 8 vCPUs (AMD EPYC).", "RPBE single point of a molecule in our DFT code, with a search for lower electronic states, 4 runs (2 to 9 atoms): 9 to 65 s each on 8 vCPUs (AMD EPYC, Intel Xeon).", "HSE06-D3(BJ) single point of a molecule in our DFT code, with a search for lower electronic states, 4 runs (2 to 9 atoms): 17 to 59 s each on 8 vCPUs (AMD EPYC).", "ωB97M-V single point of a molecule in our DFT code, with a search for lower electronic states, 3 runs (2 to 8 atoms): 52 to 65 s each on 8 vCPUs (AMD EPYC).", "a run of our DFT code that needed more memory (9 atoms): 41 s on 8 vCPUs (AMD EPYC).", "ωB97M-V single point of a molecule in our DFT code, with a search for lower electronic states (9 atoms): 84 s on 16 vCPUs (AMD EPYC).", "r²SCAN+rVV10 single point of the bulk crystal in our DFT code, with a search for lower electronic states (3 atoms): 4 s on 16 vCPUs (AMD EPYC).", "rev-vdW-DF2 single point of the bulk crystal in our DFT code, with a search for lower electronic states (3 atoms): 4 s on 16 vCPUs (AMD EPYC).", "RPBE single point of the bulk crystal in our DFT code, with a search for lower electronic states (3 atoms): 4 s on 16 vCPUs (AMD EPYC).", "HSE06-D3(BJ) single point of the bulk crystal in our DFT code, with a search for lower electronic states (3 atoms): 69 s on 16 vCPUs (AMD EPYC).", "ωB97M-V single point of the bulk crystal in our DFT code, with a search for lower electronic states (3 atoms): 16 s on one H200."]}